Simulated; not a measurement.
{"series": "Wet etching of Ge(SiH₃)₃–OH, with 3 further water molecules", "what_changes": "the etchant", "about": "These values are gathered from the members' own records, and the series may have further members that aren't given here. A pair of members is compared in the methods that have both. The methods disagree on it if two put it in opposite orders, each by more than any stated margin, and it's otherwise too close to tell if one is within that margin. Signs are counted likewise. A percentage is null where the mean size is within the margin. Agreement between methods doesn't show that they're right.", "quantities": [{"quantity": "the free-energy barrier at 25 °C, in kJ/mol, as the largest rise from the separate reactants, their complex or an intermediate", "methods_and_checks": ["Each cluster is a free molecule, whose name gives the bond that breaks after a dash, or as atoms 1 and 2 of its SMILES, and one step's rate isn't a film's etch rate. The functionals' values are def2-TZVPD single points by PySCF 2.15.1, in SMD water unless another continuum is named, on B3LYP-D4's structures, which a learned potential proposed, and with B3LYP-D4's vibrations. Any CCSD(T) is Psi4 1.11's DLPNO, with MP2's correction to the basis limit and ωB97M-V's solvation. The separate reactants are the cluster alone, and the etchant with its waters, each at 1 mol/L but for water, which is pure. Every method's barrier is along the path whose top is the lowest found by ωB97M-V, though it may start from a minimum beside that path, and every method's highest free energy is on that same path, which needn't be the lowest by the other methods. These calculations missed their check against measurements. ωB97M-V's barriers are 13 kJ/mol (17%) off on average for molecules in water, and order 49 of 53 clearly different pairs rightly, but its differences are about as far off as the measured ones are large. Against films' etch rates it's 27 kJ/mol (30%) off for Si, Ge and their compounds, and 44 (54%) too low for metals' oxides. It orders only 24 of 35 clear pairs of films rightly, and wrongly makes nitride faster than silica in dilute HF, and Ge slower than Si in H₂O₂.", {"for": ["OH⁻", "H₃O⁺ (hydrolysis)"], "about": "Water's own path also runs in such a bath, so a barrier above water's doesn't mean that this etchant slows the step."}, {"for": ["HF with H₃O⁺", "HCl"], "about": "The etchant's parts start together, and the cost of bringing them together from a dilute bath is left out."}], "members": [{"member": "water", "note": "Direct.", "ωB97M-V": 107.4, "PBE0-D3(BJ)": 107.8, "r²SCAN-D4": 98.3, "LC-ωPBE-D3(BJ)": 108.3, "ωB97M-V in C-PCM": 109.0}, {"member": "OH⁻", "note": "Associative.", "ωB97M-V": 28.9, "PBE0-D3(BJ)": 33.2, "r²SCAN-D4": 26.3, "LC-ωPBE-D3(BJ)": 33.3, "ωB97M-V in C-PCM": 28.3}, {"member": "H₃O⁺ (hydrolysis)", "note": "Associative. Its record lists a doubt.", "ωB97M-V": 35.1, "PBE0-D3(BJ)": 35.8, "r²SCAN-D4": 34.9, "ωB97M-V in C-PCM": 34.9}, {"member": "HF", "note": "Direct.", "ωB97M-V": 70.4, "PBE0-D3(BJ)": 68.5, "r²SCAN-D4": 60.8, "LC-ωPBE-D3(BJ)": 67.2, "ωB97M-V in C-PCM": 78.3}, {"member": "F⁻", "note": "Associative. Its record lists a doubt.", "ωB97M-V": 80.2, "PBE0-D3(BJ)": 83.5, "r²SCAN-D4": 74.7, "LC-ωPBE-D3(BJ)": 88.1, "ωB97M-V in C-PCM": 75.6}, {"member": "HF₂⁻", "note": "Associative.", "ωB97M-V": 55.9, "PBE0-D3(BJ)": 58.7, "r²SCAN-D4": 47.3, "LC-ωPBE-D3(BJ)": 57.0, "ωB97M-V in C-PCM": 57.2}, {"member": "HF with H₃O⁺", "note": "Associative. Its zero leaves out the coming together of HF and H₃O⁺ from a dilute bath, whose free energy is +21 kJ/mol by ωB97M-V at 1 mol/L, from three waters round each. Its record lists a doubt.", "ωB97M-V": 27.6, "PBE0-D3(BJ)": 36.9, "r²SCAN-D4": 39.6, "LC-ωPBE-D3(BJ)": 32.0, "ωB97M-V in C-PCM": 29.7}, {"member": "H₃PO₄", "note": "Direct.", "ωB97M-V": 50.3, "PBE0-D3(BJ)": 49.4, "r²SCAN-D4": 46.8, "LC-ωPBE-D3(BJ)": 45.9, "ωB97M-V in C-PCM": 58.5}, {"member": "HCl", "note": "Associative. Its zero leaves out the coming together of Cl⁻ and H₃O⁺ from a dilute bath, whose free energy is +22 kJ/mol by ωB97M-V at 1 mol/L, from three waters round each.", "ωB97M-V": 17.5, "LC-ωPBE-D3(BJ)": 24.4, "ωB97M-V in C-PCM": 15.5}, {"member": "H₂O₂, keeping its O–O bond", "note": "Direct.", "ωB97M-V": 100.9, "PBE0-D3(BJ)": 97.9, "r²SCAN-D4": 82.7, "LC-ωPBE-D3(BJ)": 101.8, "ωB97M-V in C-PCM": 107.3}]}, {"quantity": "the path's highest free energy above the separate reactants at 25 °C, in kJ/mol", "methods_and_checks": ["Each cluster is a free molecule, whose name gives the bond that breaks after a dash, or as atoms 1 and 2 of its SMILES, and one step's rate isn't a film's etch rate. The functionals' values are def2-TZVPD single points by PySCF 2.15.1, in SMD water unless another continuum is named, on B3LYP-D4's structures, which a learned potential proposed, and with B3LYP-D4's vibrations. Any CCSD(T) is Psi4 1.11's DLPNO, with MP2's correction to the basis limit and ωB97M-V's solvation. The separate reactants are the cluster alone, and the etchant with its waters, each at 1 mol/L but for water, which is pure. Every method's barrier is along the path whose top is the lowest found by ωB97M-V, though it may start from a minimum beside that path, and every method's highest free energy is on that same path, which needn't be the lowest by the other methods. These calculations missed their check against measurements. ωB97M-V's barriers are 13 kJ/mol (17%) off on average for molecules in water, and order 49 of 53 clearly different pairs rightly, but its differences are about as far off as the measured ones are large. Against films' etch rates it's 27 kJ/mol (30%) off for Si, Ge and their compounds, and 44 (54%) too low for metals' oxides. It orders only 24 of 35 clear pairs of films rightly, and wrongly makes nitride faster than silica in dilute HF, and Ge slower than Si in H₂O₂.", {"for": ["OH⁻", "H₃O⁺ (hydrolysis)"], "about": "Water's own path also runs in such a bath, so a barrier above water's doesn't mean that this etchant slows the step."}, {"for": ["HF with H₃O⁺", "HCl"], "about": "The etchant's parts start together, and the cost of bringing them together from a dilute bath is left out."}], "members": [{"member": "water", "ωB97M-V": 107.4, "PBE0-D3(BJ)": 107.8, "r²SCAN-D4": 98.3, "LC-ωPBE-D3(BJ)": 108.3, "ωB97M-V in C-PCM": 109.0}, {"member": "OH⁻", "ωB97M-V": 28.9, "PBE0-D3(BJ)": 33.2, "r²SCAN-D4": 26.3, "LC-ωPBE-D3(BJ)": 33.3, "ωB97M-V in C-PCM": 28.3}, {"member": "H₃O⁺ (hydrolysis)", "ωB97M-V": 35.1, "PBE0-D3(BJ)": 35.8, "r²SCAN-D4": 34.9, "ωB97M-V in C-PCM": 34.9}, {"member": "HF", "ωB97M-V": 70.4, "PBE0-D3(BJ)": 68.5, "r²SCAN-D4": 60.8, "LC-ωPBE-D3(BJ)": 67.2, "ωB97M-V in C-PCM": 78.3}, {"member": "F⁻", "ωB97M-V": 80.2, "PBE0-D3(BJ)": 83.5, "r²SCAN-D4": 74.7, "LC-ωPBE-D3(BJ)": 88.1, "ωB97M-V in C-PCM": 75.6}, {"member": "HF₂⁻", "ωB97M-V": 55.9, "PBE0-D3(BJ)": 58.7, "r²SCAN-D4": 47.3, "LC-ωPBE-D3(BJ)": 57.0, "ωB97M-V in C-PCM": 57.2}, {"member": "HF with H₃O⁺", "ωB97M-V": 27.6, "PBE0-D3(BJ)": 36.9, "r²SCAN-D4": 39.6, "LC-ωPBE-D3(BJ)": 32.0, "ωB97M-V in C-PCM": 29.7}, {"member": "H₃PO₄", "ωB97M-V": 50.3, "PBE0-D3(BJ)": 49.4, "r²SCAN-D4": 46.8, "LC-ωPBE-D3(BJ)": 45.9, "ωB97M-V in C-PCM": 58.5}, {"member": "HCl", "ωB97M-V": 17.5, "LC-ωPBE-D3(BJ)": 24.4, "ωB97M-V in C-PCM": 15.5}, {"member": "H₂O₂, keeping its O–O bond", "ωB97M-V": 100.9, "PBE0-D3(BJ)": 97.9, "r²SCAN-D4": 82.7, "LC-ωPBE-D3(BJ)": 101.8, "ωB97M-V in C-PCM": 107.3}]}, {"quantity": "the free energy of the whole reaction with the neutral reagent, between separate molecules with no explicit water at 25 °C, in kJ/mol", "methods_and_checks": ["Each cluster is a free molecule, whose name gives the bond that breaks after a dash, or as atoms 1 and 2 of its SMILES, and one step's rate isn't a film's etch rate. The functionals' values are def2-TZVPD single points by PySCF 2.15.1, in SMD water unless another continuum is named, on B3LYP-D4's structures, which a learned potential proposed, and with B3LYP-D4's vibrations. Any CCSD(T) is Psi4 1.11's DLPNO, with MP2's correction to the basis limit and ωB97M-V's solvation. The separate reactants are the cluster alone, and the etchant with its waters, each at 1 mol/L but for water, which is pure.", "Against eight measured equilibria, ωB97M-V's net reactions are 28 kJ/mol (109%) too favourable for the four in which HF replaces a borate's OH, and 6 (47%) off on average for the rest.", {"for": ["HF"], "about": "Against the NBS tables (Wagman et al., J. Phys. Chem. Ref. Data 11, Suppl. 2, 1982), ωB97M-V in SMD hydrates a lone HF 14 kJ/mol (43%) too weakly, and a water 4 kJ/mol (16%) too strongly, which by itself makes the side with HF too high."}], "members": [{"member": "HF", "ωB97M-V": -32.2, "PBE0-D3(BJ)": -28.8, "r²SCAN-D4": -32.1, "LC-ωPBE-D3(BJ)": -30.7, "CCSD(T)": -27.2, "ωB97M-V in C-PCM": -30.9}, {"member": "H₃PO₄", "ωB97M-V": -17.6, "PBE0-D3(BJ)": -15.4, "r²SCAN-D4": -12.1, "LC-ωPBE-D3(BJ)": -20.0, "CCSD(T)": -17.7, "ωB97M-V in C-PCM": -16.2}, {"member": "HCl", "ωB97M-V": -62.6, "PBE0-D3(BJ)": -66.0, "r²SCAN-D4": -59.9, "LC-ωPBE-D3(BJ)": -60.7, "CCSD(T)": -64.9, "ωB97M-V in C-PCM": -59.2}, {"member": "H₂O₂, keeping its O–O bond", "ωB97M-V": 3.7, "PBE0-D3(BJ)": 5.7, "r²SCAN-D4": 1.1, "LC-ωPBE-D3(BJ)": 6.6, "CCSD(T)": 1.0, "ωB97M-V in C-PCM": 2.7}], "agreement": {"margin": 4.0, "all methods": {"on_each_member's_sign": {"agree": 3, "disagree": 0, "too_close_to_tell": 1}, "on_each_pair's_order": {"agree": 6, "disagree": 0}}, "PBE0-D3(BJ) against ωB97M-V": {"on_each_member's_sign": {"agree": 3, "disagree": 0, "too_close_to_tell": 1}, "on_each_pair's_order": {"agree": 6, "disagree": 0}, "mean_difference": 1.05, "mean_absolute_difference_as_percent_of_the_mean_size": 9.5, "mean_absolute_difference_in_changes_between_members_as_percent_of_their_mean_size": 9.6}, "r²SCAN-D4 against ωB97M-V": {"on_each_member's_sign": {"agree": 3, "disagree": 0, "too_close_to_tell": 1}, "on_each_pair's_order": {"agree": 6, "disagree": 0}, "mean_difference": 1.43, "mean_absolute_difference_as_percent_of_the_mean_size": 9.4, "mean_absolute_difference_in_changes_between_members_as_percent_of_their_mean_size": 12.6}, "LC-ωPBE-D3(BJ) against ωB97M-V": {"on_each_member's_sign": {"agree": 3, "disagree": 0, "too_close_to_tell": 1}, "on_each_pair's_order": {"agree": 6, "disagree": 0}, "mean_difference": 0.975, "mean_absolute_difference_as_percent_of_the_mean_size": 7.5, "mean_absolute_difference_in_changes_between_members_as_percent_of_their_mean_size": 7.6}, "CCSD(T) against ωB97M-V": {"on_each_member's_sign": {"agree": 3, "disagree": 0, "too_close_to_tell": 1}, "on_each_pair's_order": {"agree": 6, "disagree": 0}, "mean_difference": -0.025, "mean_absolute_difference_as_percent_of_the_mean_size": 8.7, "mean_absolute_difference_in_changes_between_members_as_percent_of_their_mean_size": 11.9}, "ωB97M-V in C-PCM against ωB97M-V": {"on_each_member's_sign": {"agree": 3, "disagree": 0, "too_close_to_tell": 1}, "on_each_pair's_order": {"agree": 6, "disagree": 0}, "mean_difference": 1.28, "mean_absolute_difference_as_percent_of_the_mean_size": 6.1, "mean_absolute_difference_in_changes_between_members_as_percent_of_their_mean_size": 6.2}}}]}